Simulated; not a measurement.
{"formula": "RbAgPuS3", "space_group": "Cmcm", "property": "electric field gradients and quadrupole couplings", "method": {"name": "r²SCAN+rVV10", "program": "dft", "known_error": "In our tests on 74 crystals, none a known magnet or with a U, 83 quadrupole couplings lay typically 10% from the measured ones, but small ones can be far off, and in four salts with nearly degenerate d orbitals Fe's Mössbauer splittings were mostly 1.6 to 3 times too large."}, "notes": ["The gradients are for atoms at rest. Vzz is the tensor's principal value of largest size. A coupling is the size of eQVzz/h, for the isotope's tabulated quadrupole moment Q (Stone, IAEA, INDC(NDS)-0833, 2021). A site's number counts its element's sites in the structure's order.", "Spin–orbit coupling is left out, which can move the gradients at and beside Pu. In our tests it moved some heavy elements' by next to nothing, and Bi's in Bi₂Se₃ by over half.", "The gradients are those of the magnetic state, whose order, uneven filling of the orbitals or slight distortion can give a site a gradient or an asymmetry that the structure's symmetry forbids. Where it makes a site's atoms differ, the largest is given. An NQR line leaves out the hyperfine field of that order, which would split it.", "The remaining notes are on the crystal's structure and ground state.", "A partly filled 5f shell has several states in r²SCAN, and a calculation can end in one that is up to 0.1 eV per atom above the lowest, with another gap and another ranking of the magnetic orders.", "r²SCAN puts the filled 5f levels of plutonium too high and the empty ones too low, so the real gap may be much wider than r²SCAN's.", "r²SCAN+rVV10 can choose the wrong magnetic order, or give one to a crystal that really has none."], "caution": "The crystal's structure or ground state is in some doubt; see the notes after the results.", "values": {"sites": {"Rb": {"Vzz_1e21_V_per_m2": 2.49, "asymmetry": 0.06, "Vzz_axis": "along a", "isotope": "87Rb", "quadrupole_coupling_size_MHz": 8.04, "highest_NQR_line_MHz": 4.02}, "Ag": {"Vzz_1e21_V_per_m2": -4.51, "asymmetry": 0.17}, "Pu": {"Vzz_1e21_V_per_m2": null}, "S1": {"Vzz_1e21_V_per_m2": 4.18, "asymmetry": 0.61, "isotope": "33S", "quadrupole_coupling_size_MHz": 7.01, "highest_NQR_line_MHz": 3.72}, "S2": {"Vzz_1e21_V_per_m2": 4.0, "asymmetry": 0.03, "isotope": "33S", "quadrupole_coupling_size_MHz": 6.72, "highest_NQR_line_MHz": 3.36}}}, "structure": {"cell": {"a": 4.107, "b": 14.251, "c": 10.45}, "sites": [["Rb", "4c", 0, 0.2591, 0.25], ["Ag", "4c", 0, 0.5467, 0.25], ["Pu", "4a", 0, 0, 0], ["S", "4c", 0, 0.9414, 0.25], ["S", "8f", 0, 0.3775, 0.5381]], "relaxed_in": "r²SCAN+rVV10", "starting_structure": "a calculated one from the Open Quantum Materials Database"}, "ground_state": {"method": "r²SCAN+rVV10", "program": "dft", "energy_above_hull_meV_per_atom": 0, "magnetic_order": "antiferromagnetic", "kind_of_order_is_decided_in_this_method": false}, "notes_on_the_results": {"notes": ["In 10²¹ V/m², Vzz comes out as −27.6 (asymmetry 0.72) at Pu. That isn't given as a value, since the f shell may be partly filled, and this calculation can't be relied on for which of its orbitals are filled.", "The remaining notes are on the crystal's structure and ground state.", "The ground state's moments on plutonium are the spins alone, without the orbital moments that spin–orbit coupling brings. The real moments on plutonium, and their order, may be quite different, or they may vanish.", "The magnetic order is undecided, since the lowest states are too close to rank with confidence."]}, "run_times": {"this_property": ["r²SCAN+rVV10 single point with electric field gradients (24 atoms, 72 k-points, spin-polarised): 75 s on 16 vCPUs (Intel Xeon)."]}}